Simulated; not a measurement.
{"fragment": "SiHCl3", "formula": "SiHCl3", "face": "Mo₃Si(110)", "about": "Part of a network of reactions for the thermal atomic layer deposition of Mo3Si on itself. The slab was cut from the crystal at rev-vdW-DF2's lattice (a = 4.891 Å), and is 6.7 Å thick, with its lowest 44% of atoms held and Si outermost. In rev-vdW-DF2 it had the lowest surface energy of 15 endings of 5 low-index faces that aren't polar, each in its smallest cell, at chemical potentials midway between those of the film's equilibria with its two neighbouring solids. In rev-vdW-DF2's tests of this slab with Cl, CO and an adatom, a finer k-mesh than the energies' moved an energy of adsorption by up to 0.008 eV (0.5%), a wider cell (where the site was the same) by 0.005 eV (0.3%), and more held layers by 0.05 eV (3.1%), where the percentages are of those energies' mean size.", "method": "Plane-wave PAW DFT. rev-vdW-DF2 made the structures and vibrations, from starts that learned potentials proposed, and r²SCAN+rVV10, optB88-vdW and RPBE are single points on those structures. optB88-vdW is close kin to rev-vdW-DF2, so their agreement shows little, and RPBE has no dispersion, so it binds large fragments too weakly. A star marks what is adsorbed. Each fragment is alone in its cell on a clean face, where a film that grows is crowded and rough. Energies are electronic, with no zero-point energy unless they say so. The slab is Mo48Si24, with its lowest 32 atoms held, in a cell of 1.35 nm² by 25 Å, with a dipole correction. Its k-mesh is 2×2 shifted for structures and 3×3 shifted for energies, which are extrapolated from a Gaussian smearing of 0.2 eV. Each energy had a search for lower electronic states. rev-vdW-DF2's also tested for a magnet, and the other methods have spin only where it found one. Free molecules and solids were relaxed in rev-vdW-DF2 too, in cells and meshes of their own, and each method has one cutoff for them and the slab. Atoms count as bonded within 1.22 times the sum of their covalent radii plus 0.1 Å, and hollows of different stacking aren't told apart. Wavenumbers are with the slab held still, so by the reduced mass the stretch of a bond to one of its atoms is too low, by up to about half where that atom is much the lighter.", "search": "The learned potential PET-MAD relaxed 112 starts, which were made by bringing the free molecule down onto the face, so a form that lies behind a barrier isn't among them. It then tried 64 changes to the lowest. Another learned potential relaxed 144 more starts. DFT relaxed 5 of the proposed structures.", "known_errors": ["Against 9 binding energies of H, O and small molecules on Ru, Rh and Ir, derived from measurements, the mean absolute error was 0.33 eV (29% of the mean size) in rev-vdW-DF2, 0.49 (43%) in r²SCAN+rVV10, 0.33 (29%) in optB88-vdW and 0.29 (25%) in RPBE. In rev-vdW-DF2, all of them were too strong. RPBE's error is mostly that of NH₃ and two alkanes, which it binds too weakly or not at all. In rev-vdW-DF2, 7 differences between them of over 0.2 eV (0.61 on average) were 25% off, and 100% had the right sign. So rev-vdW-DF2 missed our pass mark (0.2 eV and 25%, with differences under 50% off and 85% right in sign). Trends between faces are barely tested. No measured case had a halogen, a precursor or a large ligand, or was on Mo or a compound.", "A random 75 early fragments were searched again, about three times as hard and from another seed. In rev-vdW-DF2 that found a state over 0.1 eV lower (3% of a mean formation energy) in 6 of them, by at most 0.8 eV. The larger ones among them had had about 50 to 65 starts on PET-MAD, where later ones have 112."], "first_starts_that_became_something_else_on_PET-MAD": {"SiCl3* + H*": 7}, "adsorption_energy_eV": {"reaction": "SiHCl3(g) → SiHCl3*", "rev-vdW-DF2": -0.49, "r²SCAN+rVV10": -0.52, "optB88-vdW": -0.56, "RPBE": 0.21, "range": "0.77 eV, 173% of their mean size (0.07 eV without RPBE)", "signs": "differ, but only by RPBE's"}, "formation_energy_eV": {"reaction": "3 HCl(g) + SiH4(g) → SiHCl3* + 3 H2(g)", "rev-vdW-DF2": -2.91, "r²SCAN+rVV10": -3.05, "optB88-vdW": -3.06, "RPBE": -1.93, "range": "1.13 eV, 41% of their mean size (0.15 eV without RPBE)", "signs": "agree"}, "desorption": {"about": "Whole, by detailed balance with an ideal gas, assuming that every collision sticks with no barrier, on 15 sites a nm². It may react sooner. The adsorbate's atoms vibrate harmonically on a rigid slab, with imaginary modes and those under 50 cm⁻¹ raised to that, which understates the entropy of what is loosely bound.", "°C": [200, 300, 400], "rev-vdW-DF2_zero_point_change_on_adsorbing_eV": -0.01, "free_energy_of_adsorption_at_10_Pa_eV": {"rev-vdW-DF2": [0.69, 0.93, 1.16], "r²SCAN+rVV10": [0.66, 0.9, 1.13], "optB88-vdW": [0.62, 0.86, 1.09]}, "log10_rate_constant_per_s": {"rev-vdW-DF2": [11.2, 12.0, 12.4], "r²SCAN+rVV10": [10.9, 11.7, 12.2], "optB88-vdW": [10.5, 11.3, 11.9], "range": [0.7, 0.7, 0.5]}, "unbound_at_this_structure_or_too_weakly_bound_for_a_rate_in": ["RPBE"]}, "in_rev-vdW-DF2": {"bonded": "H to 1 Mo", "bonds_to_the_slab_Å": {"H3–Mo(s)": [2.08]}, "own_bonds_Å": {"Cl1–Si2": 2.04, "Si2–H3": 1.5, "Si2–Cl4": 2.04, "Si2–Cl5": 2.04}, "bader_charge_e": -0.04, "bader_charges_e": {"Cl1": -0.73, "Si2": 2.78, "H3": -0.64, "Cl4": -0.72, "Cl5": -0.73}, "work_function_eV": {"clean": 4.7, "with_it": 4.58}, "d_band_centre_of_the_bonded_atoms_when_clean_eV": -0.28, "largest_move_of_a_slab_atom_Å": 0.05, "wavenumbers_cm-1": "6 13 22 44 58 72 166 167 247 456 562 577 590 623 2075", "poses_and_their_eV_above_it_on_the_structures_mesh": [["H to 1 Mo", 0.0], ["no bond to the slab", 0.06], ["no bond to the slab", 0.09]], "structure_Å": "Cl1 0.00 0.00 3.33; Si2 0.81 -1.83 2.95; H3 0.53 -2.20 1.52; Cl4 -0.05 -3.26 4.11; Cl5 2.83 -1.78 3.24; Mo(s) 0.35 -2.47 -0.53"}, "run_times": ["a search for a fragment's poses with the learned potential PET-MAD (77 atoms): 608 s on 16 vCPUs (AMD EPYC).", "relaxations with a learned potential, and not DFT (77 atoms): 17 s on one shared H100.", "rev-vdW-DF2 relaxation of a slab, 6 runs (72 to 77 atoms): 31 to 320 s each on 16 vCPUs (AMD EPYC).", "rev-vdW-DF2 single point on a slab, with a search for lower electronic states, 3 runs (72 to 77 atoms): 15 to 423 s each on 16 vCPUs (AMD EPYC).", "r²SCAN+rVV10 single point on a slab, with a search for lower electronic states, 2 runs (72 to 77 atoms): 108 to 205 s each on 16 vCPUs (AMD EPYC).", "optB88-vdW single point on a slab, with a search for lower electronic states, 2 runs (72 to 77 atoms): 43 to 79 s each on 16 vCPUs (AMD EPYC).", "RPBE single point on a slab, with a search for lower electronic states, 2 runs (72 to 77 atoms): 35 to 62 s each on 16 vCPUs (AMD EPYC).", "rev-vdW-DF2 force constants of an adsorbate by finite differences in the DFT code (77 atoms): 641 s on 16 vCPUs (AMD EPYC)."]}